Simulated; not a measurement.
{"formula": "Zr2Ni2IrPtAl2", "space_group": "P-4m2", "property": "magnetic ground state among collinear orders", "method": {"name": "r²SCAN", "program": "dft", "known_error": "On metals of V to Ni other than oxides and halides in our tests, it told rightly whether a magnet has a net moment or is an antiferromagnet in 82 of 96, made strong magnets' net moments 14% too large on average, and gave moments to 13 of 22 that have no magnetic order. Its competing phases and elements may have used any of our builds. Put on one zero, their energies agreed within 0.13 meV per atom in nine of ten, but about one magnetic run in fifty ended in another state."}, "notes": ["The moments are spins alone, and a site's is that within a sphere whose radius is about 0.4 of its atom's shortest bond.", "A label such as Ni1 counts that element's sites, in the structure's order.", "The values with spin–orbit coupling rest on a further run, with no atom moved and the spins started along c. All the others leave it out.", "Plain r²SCAN's moments in the antiferromagnetic metals that we tested were about right where the measured ones are large, but 1 to 2 μB too high where those are about 2 μB or less. Plain r²SCAN also gives moments, small or large, to many metals that have no magnetic order."], "caution": "Some of these results are doubtful; see the notes after them.", "structure": {"cell": {"a": 4.383, "c": 6.397}, "sites": [["Zr", "2g", 0, 0.5, 0.2484], ["Ni", "1a", 0, 0, 0], ["Ni", "1c", 0.5, 0.5, 0.5], ["Ir", "1b", 0.5, 0.5, 0], ["Pt", "1d", 0, 0, 0.5], ["Al", "2g", 0, 0.5, 0.7542]], "relaxed_in": "r²SCAN", "starting_structure": "a calculated one from the Open Quantum Materials Database"}, "values": {"magnetic_order": "antiferromagnetic", "kind_of_order_is_decided_in_this_method": true, "net_moment_μB_per_formula_unit": 0.0, "site_moments_μB": {"Ni1": [0.59, -0.59], "Ni2": [0.48, -0.48]}, "with_spin_orbit": {"sizes_of_spin_moments_μB": {"Ni": {"from": 0.48, "to": 0.59}}}, "without_it_on_the_same_k_points": {"sizes_of_spin_moments_μB": {"Ni": {"from": 0.48, "to": 0.59}}}, "list_of_orders": [{"order": "the ground state's order (spins opposed in half of the Ni1–Ni1 pairs at 4.38 Å, none at 6.40 Å and none of the Ni2–Ni2 pairs at 6.40 Å)", "energy_meV_per_magnetic_atom": -25}, {"order": "spins opposed in half of the Ni1–Ni1 pairs at 4.38 Å, all at 6.40 Å and all of the Ni2–Ni2 pairs at 6.40 Å", "energy_meV_per_magnetic_atom": -17.9}, {"order": "no moments", "energy_meV_per_magnetic_atom": 0}]}, "ground_state": {"method": "r²SCAN", "program": "dft", "energy_above_hull_meV_per_atom": 67}, "notes_on_the_results": {"notes": ["By their coarse meshes of k-points, the list's energies can be several meV off.", "Spins are opposed in half of the Ni1–Ni1 pairs at 4.38 Å and in half of the Ni2–Ni2 pairs at 4.38 Å. The spins form (100) layers 2.2 Å apart, two up and two down. Only some starts reach its moments, and DFT often gives such a metal moments that the real one lacks, so this one's may not be real.", "This is the lowest state found from 17 collinear starts. The list's distances and energies, per Ni, are from rougher runs with fewer k-points, on one structure close to the final one. With the two compared states relaxed and with the full k-points, this state lies 21 meV per Ni below the state without moments."]}}